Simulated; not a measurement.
{"formula": "Y6GeSe3S2", "space_group": "C2/m", "property": "electric field gradients and quadrupole couplings", "method": {"name": "r²SCAN", "program": "dft", "known_error": "In our tests on 74 crystals, 83 quadrupole couplings of various elements lay typically 10% from the measured ones, and within 25% four times in five, though small ones can be far off."}, "notes": ["The gradients are for atoms at rest. Vzz is the tensor's principal value of largest size. A coupling is the size of eQVzz/h, for the isotope's tabulated quadrupole moment Q (Stone, IAEA, INDC(NDS)-0833, 2021). A site's number counts its element's sites in the structure's order."], "caution": "Some of these results are doubtful; see the notes after them.", "structure": {"cell": {"a": 6.965, "b": 12.052, "c": 7.066, "beta": 109.13}, "sites": [["Y", "4i", 0.2563, 0, 0.7682], ["Y", "8j", 0.2438, 0.1669, 0.2315], ["Ge", "2a", 0, 0, 0], ["Se", "2d", 0, 0.5, 0.5], ["Se", "4h", 0, 0.167, 0.5], ["S", "4g", 0, 0.3334, 0]], "relaxed_in": "r²SCAN", "starting_structure": "a calculated one from the Alexandria database"}, "values": {"sites": {"Y1": {"Vzz_1e21_V_per_m2": -4.46, "asymmetry": 0.04}, "Y2": {"Vzz_1e21_V_per_m2": -4.54, "asymmetry": 0.02}, "Ge": {"Vzz_1e21_V_per_m2": null}, "Se1": {"Vzz_1e21_V_per_m2": -1.86, "asymmetry": 0.77}, "Se2": {"Vzz_1e21_V_per_m2": 1.14, "asymmetry": 0.17}, "S": {"Vzz_1e21_V_per_m2": 0.5, "asymmetry": 0.06, "Vzz_axis": "at 56° to its shortest bond (to Y)", "isotope": "33S", "quadrupole_coupling_size_MHz": 0.835, "highest_NQR_line_MHz": 0.418}}}, "ground_state": {"method": "r²SCAN", "program": "dft", "energy_above_hull_meV_per_atom": 2, "magnetic_order": "none"}, "notes_on_the_results": {"notes": ["In 10²¹ V/m², Vzz comes out as +0.21 (asymmetry 0.56) at Ge. That isn't given as a value, since it changes much with the k-points.", "By Löwdin's projections, S's p orbital along the axis of Vzz holds 1.58 electrons, and the two across it 1.57 each on average. These counts move charge from anions to cations, so they compare only between sites with like neighbours, and to about 0.03 electron. In our tests an imbalance of under 0.2 electron followed the gradient poorly.", "At Y1, Y2, Se1 and Se2, a coarser mesh of k-points may change the gradient by up to a quarter, or by 0.04 × 10²¹ V/m² where it is small."]}, "run_times": {"this_property": ["r²SCAN single point with electric field gradients, 2 runs (12 atoms): 13 s (288 k-points) and 32 s (9×9×9 k-mesh) on 16 vCPUs (AMD EPYC).", "r²SCAN single point (12 atoms, 288 k-points): 19 s on 16 vCPUs (AMD EPYC).", "Together these used 17 vCPU-minutes."]}}